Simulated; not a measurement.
{"formula": "Li3GdAs2", "space_group": "P-3m1", "property": "altermagnetism and spin splitting", "method": {"name": "r²SCAN", "program": "dft", "known_error": "Its classing of a given order agreed with a second analysis for all 137 antiferromagnets in our tests, so it is as sure as the calculated order and structure."}, "notes": ["These values belong to the calculated collinear order, which may well not be the real one, and another order would have others.", "The remaining notes are on the crystal's structure and ground state.", "r²SCAN can choose the wrong magnetic order, or give one to a crystal that really has none."], "caution": "The crystal's structure or ground state is in some doubt; see the notes after the results.", "values": {"is_altermagnet": false, "largest_spin_moment_within_a_sphere_μB": 7.03}, "structure": {"cell": {"a": 4.244, "c": 6.829}, "sites": [["Li", "1a", 0, 0, 0], ["Li", "2d", "1/3", "2/3", 0.1453], ["Gd", "1b", 0, 0, 0.5], ["As", "2d", "1/3", "2/3", 0.7528]], "relaxed_in": "r²SCAN", "starting_structure": "a calculated one, made by putting other elements into a structure from the Materials Project or the Crystallography Open Database and relaxing it with the learned potential PET-OMat"}, "ground_state": {"method": "r²SCAN", "program": "dft", "energy_above_hull_meV_per_atom": 0, "magnetic_order": "antiferromagnetic", "kind_of_order_is_decided_in_this_method": false}, "notes_on_the_results": {"notes": ["In the calculated order, spins are parallel out to 4.24 Å, and opposed in all of the Gd–Gd pairs at 6.83 Å and in none at 7.35 Å. The real crystal's pattern can be another.", "It isn't an altermagnet, since a translation takes one spin's atoms to the other's, which makes the two spins' bands the same at every k-point. None of the orders that were searched is one.", "The remaining notes are on the crystal's structure and ground state.", "The magnetic order is undecided, since the lowest states are too close to rank with confidence.", "The gap depends on the order: in r²SCAN and on the same k-points, another state, with a net moment of 7.0 μB per formula unit, has a gap that is 0.32 eV narrower.", "In r²SCAN, a gap as narrow as this crystal's is often half the real one, or less."]}}